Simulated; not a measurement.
{"formula": "La2OCl3", "space_group": "C2/m", "property": "orbital make-up of the electronic states", "method": {"name": "r²SCAN+rVV10, with Löwdin's projections of the states", "program": "our DFT code", "known_error": "In our tests on 61 crystals, our DFT code and VASP agreed within 0.05 eV on a centre and 1 point on a share nine times in ten, but another choice of orbitals often changes a share by 10 to 60% of itself, and typically moves a centre by 0.1 eV, or by 0.3 for an early metal's d and 0.7 for a metal's p."}, "notes": ["Our DFT code projects the states on free atoms' orbitals, made orthogonal by Löwdin's method, and our own script averages over energy, so counts and shares are approximate.", "A shell's centre is the mean energy of the middle 80% of its filled states, over all its element's atoms, and its marks are the means around their 10% and 90% points. Its count includes its share of the bonds, so a formally empty shell has one too.", "What a shell has below the lowest energy that is counted, as in the 2s bands of N, O and F, is left out, so its count can be short.", "Energies are from the valence-band top, and states are counted down to −12 eV. A shell may have gaps between its marks, so its centre is a mean and needn't be a level. Weight in a distant band can pull a mark far out, and the centre too.", "The shares of the highest filled and the lowest empty state are means over any states that are degenerate with them. Those within 0.3 eV can differ, since a flatter band nearby can outweigh that state.", "The rest of the states lies in shells that aren't named, such as most elements' outer s, or in no orbital, as between the atoms. Most metals' empty p shells aren't projected on, so their neighbours' counts and shares take in part of that weight.", "The d shell of La is wide enough to take in part of the neighbours' states, so its weight in the filled states can be too high.", "The f shell of La is empty in the free atom, so its count is mixed in from other states, and its weight in the filled states depends much on the projection.", "r²SCAN puts the empty f levels of La too low, so their share of the lowest empty states can be too high.", "The remaining notes are on the crystal's structure and ground state.", "The gap of a halide in r²SCAN+rVV10 is typically 25 to 35% too narrow, by our tests."], "structure": {"cell": {"a": 15.675, "b": 4.142, "c": 10.429, "beta": 116.38}, "sites": [["La", "4i", 0.0904, 0, 0.4471], ["La", "4i", 0.3674, 0, 0.2065], ["O", "4i", 0.0816, 0, 0.6723], ["Cl", "4i", 0.1613, 0, 0.0159], ["Cl", "4i", 0.2676, 0, 0.3841], ["Cl", "4i", 0.4445, 0, 0.7715]], "relaxed_in": "r²SCAN+rVV10", "starting_structure": "a calculated one from the Open Quantum Materials Database"}, "values": {"filled_shells": {"La 5d": {"electrons_per_atom": 1.4, "centre_eV": -4.43, "lower_mark_eV": -6.3, "upper_mark_eV": 0.0}, "La 4f": {"electrons_per_atom": 0.2, "centre_eV": -3.73, "lower_mark_eV": -5.7, "upper_mark_eV": 0.0}, "O 2p": {"electrons_per_atom": 4.7, "centre_eV": -4.92, "lower_mark_eV": -5.9, "upper_mark_eV": -4.3}, "Cl 3p": {"electrons_per_atom": 5.4, "centre_eV": -5.26, "lower_mark_eV": -6.4, "upper_mark_eV": -4.4}}, "shares_within_0.3_eV_of_the_valence_band_top_percent": {"La 5d": 67, "La 4f": 12, "Cl 3p": 5, "O 2p": 4, "the rest": 11}, "shares_within_0.3_eV_of_the_conduction_band_bottom_percent": {"La 4f": 49, "La 5d": 42, "Cl 3p": 3, "O 2p": 1, "the rest": 5}, "shares_of_the_highest_filled_state_percent": {"La 5d": 58, "Cl 3p": 13, "La 4f": 12, "O 2p": 1, "the rest": 17}, "shares_of_the_lowest_empty_state_percent": {"La 5d": 59, "La 4f": 30, "Cl 3p": 3, "O 2p": 1, "the rest": 7}}, "ground_state": {"method": "r²SCAN+rVV10", "program": "our DFT code", "energy_above_hull_meV_per_atom": 26, "magnetic_order": "none"}, "run_times": {"this_property": ["Our DFT code, r²SCAN+rVV10 single point with density of states (12 atoms, 7×7×7 k-mesh, 15×15×15 k-mesh for the density of states): 73 s on 16 vCPUs (AMD EPYC)."]}}